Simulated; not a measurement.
{"formula": "Tl4N2Br5", "space_group": "C2/m", "property": "electric field gradients and quadrupole couplings", "method": {"name": "r²SCAN+rVV10", "program": "dft", "known_error": "In our tests on 74 crystals, 83 quadrupole couplings of various elements lay typically 10% from the measured ones, and within 25% four times in five, though small ones can be far off."}, "notes": ["The gradients are for atoms at rest. Vzz is the tensor's principal value of largest size. A coupling is the size of eQVzz/h, for the isotope's tabulated quadrupole moment Q (Stone, IAEA, INDC(NDS)-0833, 2021). A site's number counts its element's sites in the structure's order.", "Spin–orbit coupling is left out, which can move the gradients at and beside Tl. In our tests it moved some heavy elements' by next to nothing, and Bi's in Bi₂Se₃ by over half.", "We haven't compared a gradient at Tl1 and Tl2 with measurement, so the known error doesn't cover it."], "caution": "Some of these results are doubtful; see the notes after them.", "values": {"sites": {"Tl1": {"Vzz_1e21_V_per_m2": 9.19, "asymmetry": 0.17}, "Tl2": {"Vzz_1e21_V_per_m2": -5.27, "asymmetry": 0.8}, "N": {"Vzz_1e21_V_per_m2": -11.0, "asymmetry": 0.01, "isotope": "14N", "quadrupole_coupling_size_MHz": 5.46, "highest_NQR_line_MHz": 4.1}, "Br1": {"Vzz_1e21_V_per_m2": 22.1, "asymmetry": 0.16, "Vzz_axis": "towards a neighbouring Tl", "isotope": "79Br", "quadrupole_coupling_size_MHz": 165, "highest_NQR_line_MHz": 82.9}, "Br2": {"Vzz_1e21_V_per_m2": 14.4, "asymmetry": 0.86, "Vzz_axis": "along b", "isotope": "79Br", "quadrupole_coupling_size_MHz": 107, "highest_NQR_line_MHz": 59.9}, "Br3": {"Vzz_1e21_V_per_m2": -8.82, "asymmetry": 0.02, "Vzz_axis": "at 85° to its shortest bond (to Tl)", "isotope": "79Br", "quadrupole_coupling_size_MHz": 65.8, "highest_NQR_line_MHz": 32.9}}}, "structure": {"cell": {"a": 15.904, "b": 4.995, "c": 8.686, "beta": 111.37}, "sites": [["Tl", "4i", 0.1825, 0, 0.2814], ["Tl", "4i", 0.4065, 0, 0.1754], ["N", "4i", 0.0048, 0, 0.5657], ["Br", "2a", 0, 0, 0], ["Br", "4i", 0.2291, 0, 0.8284], ["Br", "4i", 0.3715, 0, 0.5581]], "relaxed_in": "r²SCAN+rVV10", "starting_structure": "a calculated one from the Alexandria database"}, "ground_state": {"method": "r²SCAN+rVV10", "program": "dft", "energy_above_hull_meV_per_atom": 65, "magnetic_order": "none"}, "notes_on_the_results": {"notes": ["By Löwdin's projections, Br1's p orbital along the axis of Vzz holds 1.62 electrons, and the two across it 1.84 each on average; Br2's p orbital along the axis of Vzz holds 1.69 electrons, and the two across it 1.82 each on average; Br3's p orbital along the axis of Vzz holds 1.83 electrons, and the two across it 1.75 each on average. These counts move charge from anions to cations, so they compare only between sites with like neighbours, and to about 0.03 electron. In our tests such counts followed large changes of a gradient, but not always those of about 10%.", "At Tl1, Tl2 and N, a coarser mesh of k-points may change the gradient by up to a quarter, or by 0.04 × 10²¹ V/m² where it is small.", "Where the asymmetry is near 1, Vzz's sign and axis say little.", "The remaining notes are on the crystal's structure and ground state.", "The crystal's relaxation moved far from the starting structure."]}, "run_times": {"this_property": ["r²SCAN+rVV10 single point with electric field gradients, 2 runs (11 atoms): 21 s (288 k-points) and 76 s (648 k-points) on 16 vCPUs (Intel Xeon).", "r²SCAN+rVV10 single point (11 atoms, 288 k-points): 13 s on 16 vCPUs (AMD EPYC).", "Together these used 29 vCPU-minutes."]}}